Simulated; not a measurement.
{"formula": "BaLa2CuS5", "space_group": "I4/mcm", "property": "electric field gradients and quadrupole couplings", "method": {"name": "r²SCAN", "program": "dft", "known_error": "In our tests on 74 crystals, none a known magnet or with a U, 83 quadrupole couplings lay typically 10% from the measured ones, but small ones can be far off, and in four salts with nearly degenerate d orbitals Fe's Mössbauer splittings were mostly 1.6 to 3 times too large."}, "notes": ["The gradients are for atoms at rest. Vzz is the tensor's principal value of largest size. A coupling is the size of eQVzz/h, for the isotope's tabulated quadrupole moment Q (Stone, IAEA, INDC(NDS)-0833, 2021). A site's number counts its element's sites in the structure's order.", "The gradients are those of the magnetic state, whose order, uneven filling of the orbitals or slight distortion can give a site a gradient or an asymmetry that the structure's symmetry forbids. Where it makes a site's atoms differ, the largest is given. An NQR line leaves out the hyperfine field of that order, which would split it."], "caution": "Some of these results are doubtful; see the notes after them.", "values": {"sites": {"Ba": {"Vzz_1e21_V_per_m2": -3.16, "asymmetry": 0.0, "isotope": "137Ba", "quadrupole_coupling_size_MHz": 18.0, "highest_NQR_line_MHz": 9.01}, "La": {"Vzz_1e21_V_per_m2": -4.53, "asymmetry": 0.41, "isotope": "139La", "quadrupole_coupling_size_MHz": 22.6, "highest_NQR_line_MHz": 4.75}, "Cu": {"Vzz_1e21_V_per_m2": 2.31, "asymmetry": 0.0, "Vzz_axis": "along c", "isotope": "63Cu", "quadrupole_coupling_size_MHz": 12.3, "highest_NQR_line_MHz": 6.13}, "S1": {"Vzz_1e21_V_per_m2": -1.11, "asymmetry": 0.0, "isotope": "33S", "quadrupole_coupling_size_MHz": 1.87, "highest_NQR_line_MHz": 0.934}, "S2": {"Vzz_1e21_V_per_m2": 2.95, "asymmetry": 0.21, "isotope": "33S", "quadrupole_coupling_size_MHz": 4.95, "highest_NQR_line_MHz": 2.49}}}, "structure": {"cell": {"a": 7.952, "c": 13.597}, "sites": [["Ba", "4a", 0, 0, 0.25], ["La", "8h", 0.1623, 0.6623, 0], ["Cu", "4b", 0, 0.5, 0.25], ["S", "4c", 0, 0, 0], ["S", "16l", 0.1469, 0.6469, 0.3635]], "relaxed_in": "r²SCAN", "starting_structure": "a calculated one from the Alexandria database"}, "ground_state": {"method": "r²SCAN", "program": "dft", "energy_above_hull_meV_per_atom": 46, "magnetic_order": "antiferromagnetic", "kind_of_order_is_decided_in_this_method": false}, "notes_on_the_results": {"notes": ["By Löwdin's projections, Cu's d orbitals hold 9.59 electrons, and dxy + dx²−y² − (dxz + dyz)/2 − dz² is +0.13, with z along the axis of Vzz. These counts move charge from anions to cations, so they compare only between sites with like neighbours, and to about 0.03 electron. A positive imbalance makes Vzz more positive, but uneven p orbitals, which aren't counted, often outweigh it.", "At Ba, La, S1 and S2, a coarser mesh of k-points may change the gradient by up to a quarter, or by 0.04 × 10²¹ V/m² where it is small.", "The remaining notes are on the crystal's structure and ground state.", "The magnetic order is undecided, since the lowest states are too close to rank with confidence. DFT often gives a metal weak moments that the real one lacks, so this one's may not be real."]}, "run_times": {"this_property": ["r²SCAN single point with electric field gradients, 2 runs (36 atoms, spin-polarised): 47 s (128 k-points) and 66 s (64 k-points) on 16 vCPUs (AMD EPYC).", "r²SCAN single point (36 atoms, 100 k-points, spin-polarised): 2.7 min on 16 vCPUs (Intel Xeon).", "Together these used 74 vCPU-minutes."]}}